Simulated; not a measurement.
{"about": "The threshold displacement energy is the least kinetic energy that one atom of a crystal has to be given for a defect to be left behind. It decides which ions and electrons damage the crystal in plasma etching, ion implantation and electron microscopy, and it depends strongly on the direction of the kick.", "case": "S, bonded to 3 Mo, in MoS2 (2H structure), kicked in one direction (random direction 4, along [−0.11 −0.89 1 −0.55], 104° from pointing at a bonded neighbour)", "series": ["Displacing S, bonded to 3 Mo, in MoS2 (2H structure), as the kick's direction (indexed in hexagonal axes) changes", "Displacing an atom X, bonded to 3 A, in crystals AX2 of the 2H structure, with the kick's direction fixed (random direction 4, along [−0.11 −0.89 1 −0.55], 104° from pointing at a bonded neighbour), as the crystal changes"], "method": "Born–Oppenheimer molecular dynamics in r²SCAN, in VASP (plane waves to 300 eV, the PAW files Mo_pv, S, the Γ point alone, no spin, and Gaussian smearing of 0.1 eV), in a cell of 150 atoms at the lattice constants of r²SCAN+rVV10. One atom of the relaxed crystal is given the kick, and our own velocity Verlet integrator moves the atoms on VASP's forces. Friction on the half of the atoms that lie farthest from the kick stands in for the rest of the crystal. A trajectory ends once every atom is back on a site of its own element, though not necessarily its first one, or once the damage has stopped changing. What is left is then relaxed, and counts as damage if an atom is still out of place and the cell lies over 0.5 eV above the perfect one. The kick is raised in strides of 20%, or more while no atom gets far, and the first stride that leaves damage is halved. Where an atom first went over 1.8 bonds and came back, at under two thirds of the threshold, the kicks 9.5% on either side are tried too. This is the bulk crystal, in which the next layer stops an atom that would leave a monolayer.", "limits": "The nuclei are classical and start at rest, with no thermal or zero-point motion, which would blur the threshold. The electrons stay in their lowest state without spin, so excited states and doping play no part. The cell as a whole is neutral, though a vacancy and an interstitial in it can take opposite charges. Damage counts as lasting if it's still there at the end, however small the barrier to its healing, so much of it may not survive at room temperature. A stronger kick doesn't always leave more damage, and a narrow window of damage can be missed between the kicks that were tried, or below them.", "tests_of_the_method": "The cell's size, the friction and the rules for ending a trajectory were tested without DFT, on 180 thresholds in eight classical models of Si, diamond, SiC, GaN, CdTe, quartz and MgO, against longer runs in cells of about 4,000 atoms with no friction, and with the damage relaxed in both. Of the thresholds for any damage, 60% were the same and 86% within 20%, but 8% differed by over a factor of 1.5, and those for a vacancy and an interstitial did about as well. In the same models a search in steps of 9.5% found a lower window of damage in a tenth of the cases, a median 30% lower. The PAW files' errors at short range are from two free atoms' energy in r²SCAN, in VASP at 400 eV, less that with all electrons, in PySCF. Of 24 relaxed vacancy–interstitial pairs that were drawn at random (in Al2O3, AlN, GaAs, Ge, MgO, Si3N4, SiC, SiGe, SiO2), and run for 0.5 ps at about 250 K, 24 lasted. ", "lab_check": "In crystals of this sort these thresholds haven't been checked against measurements. In oxides, the same method's least thresholds for O came out 60% and 72% under two measured ones.", "crystal_in_r²SCAN": {"name": "MoS2 (2H structure)", "axes_in_which_directions_are_indexed_Å": {"a": [3.173, 0.0, 0.0], "b": [-1.587, 2.748, 0.0], "c": [0.0, 0.0, 12.435]}, "volume_per_atom_Å³": 18.07, "masses_Da": {"Mo": 95.95, "S": 32.06}, "shortest_distance_between_the_supercell's_images_Å": 15.0, "the_struck_atom's_bonds_Å": {"Mo": [2.4, 2.4, 2.4]}, "note": "The cell, and so its axes and volume, are r²SCAN+rVV10's.", "the_struck_atom's_Bader_charge": -0.61, "mean_Bader_charges": {"Mo": 1.22, "S": -0.61}}, "direction": {"name": "random direction 4, along [−0.11 −0.89 1 −0.55], 104° from pointing at a bonded neighbour", "unit_vector": [-0.058, -0.601, -0.797], "atoms_near_its_line": [{"element": "S", "ahead_Å": 2.94, "aside_Å": 2.1}, {"element": "S", "ahead_Å": 3.12, "aside_Å": 1.81}, {"element": "S", "ahead_Å": 4.68, "aside_Å": 1.09}]}, "threshold_displacement_energy_in_r²SCAN": {"for_any_lasting_damage": {"eV": 13.7, "between_eV": [13.1, 14.3]}, "for_a_vacancy_and_an_interstitial": {"eV": 13.7, "between_eV": [13.1, 14.3]}, "about": "Each is the middle of the two kicks that it lies between. The second needs an empty site: one that is left over when as many sites as possible are each given an atom of their own, within 0.8 of their shortest bond, or 0.65 for an atom of another element that has a nearer site. The second is usually sought up to three times the first, or 153 eV. The first also counts switched bonds and swapped atoms, if they cost over 0.5 eV. Either counts damage among any of the crystal's elements, and not only the struck one."}, "kicks_tried_in_r²SCAN": [{"kick_eV": 6.91, "outcome": "no damage: the crystal healed", "farthest_move_of_the_struck_atom_Å": 1.92, "most_kinetic_energy_of_another_atom_eV": 1.2, "fs": 158, "steps": 49, "drift_in_energy_as_percent_of_the_kick": -0.4}, {"kick_eV": 8.29, "outcome": "no damage: the crystal healed", "farthest_move_of_the_struck_atom_Å": 2.51, "most_kinetic_energy_of_another_atom_eV": 1.3, "fs": 246, "steps": 74, "drift_in_energy_as_percent_of_the_kick": -0.3}, {"kick_eV": 9.95, "outcome": "no damage: the crystal healed", "farthest_move_of_the_struck_atom_Å": 2.85, "most_kinetic_energy_of_another_atom_eV": 0.8, "fs": 258, "steps": 77, "drift_in_energy_as_percent_of_the_kick": -0.1}, {"kick_eV": 11.9, "outcome": "no damage: the crystal healed", "farthest_move_of_the_struck_atom_Å": 5.06, "most_kinetic_energy_of_another_atom_eV": 0.8, "fs": 800, "steps": 185, "drift_in_energy_as_percent_of_the_kick": -1.2}, {"kick_eV": 13.1, "outcome": "no damage: the crystal healed", "farthest_move_of_the_struck_atom_Å": 4.82, "most_kinetic_energy_of_another_atom_eV": 1.2, "fs": 618, "steps": 153, "drift_in_energy_as_percent_of_the_kick": -2.5}, {"kick_eV": 14.3, "outcome": "damage (empty sites: 1 S; atoms between sites or sharing one: 2 S)", "farthest_move_of_the_struck_atom_Å": 5.31, "most_kinetic_energy_of_another_atom_eV": 1.6, "stored_energy_eV": 6.69, "fs": 534, "steps": 128, "drift_in_energy_as_percent_of_the_kick": -0.6}], "course_of_the_weakest_damaging_kick_in_r²SCAN": {"kick_eV": 14.3, "columns": ["fs", "the struck atom's distance from its site, Å", "its kinetic energy, eV", "the cell's potential energy, eV"], "rows": [[3.65, 0.34, 13.69, 0.61], [6.15, 0.56, 12.87, 1.44], [8.73, 0.78, 11.9, 2.4], [12.81, 1.12, 10.38, 3.88], [18.71, 1.56, 8.57, 5.64], [26.84, 2.12, 7.29, 6.86], [39.93, 2.89, 3.97, 10.0], [61.12, 3.44, 1.29, 10.36], [90.46, 3.72, 1.49, 9.76], [132.38, 4.7, 1.28, 10.76], [200.55, 5.2, 0.4, 10.7], [295.64, 5.11, 0.54, 9.4], [443.9, 5.08, 0.65, 8.94]], "highest_potential_energy": {"eV": 11.21, "as_percent_of_the_kick": 78, "fs": 50.3, "the_struck_atom's_distance_from_its_site_Å": 3.28}, "most_kinetic_energy_of_another_atom": {"element": "S", "eV": 1.58, "fs": 61.1}, "closest_approaches_Å": {"Mo–Mo": 2.92, "Mo–S": 2.0, "S–S": 1.74}, "error_of_the_PAW_files_for_two_free_atoms_that_close_as_percent_of_the_kick": {"Mo–S": -0.2, "S–S": -0.9}}, "what_it_leaves_in_r²SCAN": {"kick_eV": 14.3, "the_struck_atom_ends": "sharing a site of S with an atom of S, 5.1 Å from its start", "empty_sites": [{"element": "S", "from_the_struck_atom's_site_Å": 0.0}], "atoms_out_of_place": 2, "those_atoms": [{"atom": "the struck S (number 2)", "moved_Å": 5.08, "nearest_site": "S", "from_that_site_Å": 0.99, "from_the_nearest_empty_site_or_its_periodic_image_Å": 5.08, "shares_that_site_with_number": 87, "neighbours_Å": [["S", 1.95], ["Mo", 2.42], ["Mo", 2.42]]}, {"atom": "another S (number 87)", "moved_Å": 1.22, "nearest_site": "S", "from_that_site_Å": 1.22, "from_the_nearest_empty_site_or_its_periodic_image_Å": 4.06, "shares_that_site_with_number": 2, "neighbours_Å": [["S", 1.95], ["Mo", 2.46]]}], "atoms_that_took_a_like_atom's_site": 0, "stored_energy_eV": 6.69, "stored_as_percent_of_the_kick": 47}, "energies_by_method": {"about": "Single points in VASP, without spin, on the r²SCAN structures from the kick of 14.3 eV, each less the perfect cell's energy in the same method. They show how far the methods agree on the energies behind the threshold, and aren't thresholds themselves.", "potential_energy_of_its_highest_frame": {"r²SCAN": {"eV": 11.22}, "PBEsol": {"eV": 10.47, "percent_over_r²SCAN": -6.7}, "RPBE": {"eV": 10.81, "percent_over_r²SCAN": -3.6}, "HSE06": {"eV": 11.29, "percent_over_r²SCAN": 0.7}, "with_other_settings": {"r²SCAN on four k-points": {"eV": 11.18, "percent_over_r²SCAN": -0.3}}, "the_methods_agree_on_its_sign": true}, "energy_stored_in_the_relaxed_damage": {"r²SCAN": {"eV": 6.68}, "PBEsol": {"eV": 6.13, "percent_over_r²SCAN": -8.3}, "RPBE": {"eV": 6.38, "percent_over_r²SCAN": -4.5}, "HSE06": {"eV": 6.65, "percent_over_r²SCAN": -0.5}, "with_other_settings": {"r²SCAN on four k-points": {"eV": 6.67, "percent_over_r²SCAN": -0.2}}, "the_methods_agree_on_its_sign": true}, "spin": "In r²SCAN, a start from parallel moments on the atoms around the damage finds no lower state with spin."}, "projectiles_from_r²SCAN's_threshold_for_any_damage": {"about": "The least energy with which each could hand a free atom of this element 13.7 eV, in one head-on collision. These aren't a real ion's thresholds: it loses energy on its way in and pushes on several atoms at once, but in a compound can hand on more by way of another element's atom.", "ions_eV": {"H": 116.0, "He": 34.7, "B": 18.2, "F": 14.7, "Ar": 13.9, "As": 16.3, "Xe": 21.7}, "electron_keV": 171.0}, "structures": {"about": "Lengths are in Å, positions are Cartesian, and atoms are counted from 0.", "primitive_cell": {"symbols": ["Mo", "Mo", "S", "S", "S", "S"], "cell": [[3.1732, 0.0, 0.0], [-1.5866, 2.7481, 0.0], [0.0, 0.0, 12.4355]], "positions": [[0.0, 1.832, 3.1089], [1.5866, 0.916, 9.3266], [0.0, 1.832, 7.7709], [1.5866, 0.916, 4.6646], [1.5866, 0.916, 1.5531], [0.0, 1.832, 10.8823]]}, "struck_atom_of_the_primitive_cell": 2, "supercell_in_primitive_vectors": [[3, 2, -1], [2, 3, 1], [5, 0, 0]], "struck_atom_of_the_supercell": {"number": 2, "starts_at": [0.0, 1.832, 7.773]}, "supercell_after_the_kick_of_14.3_eV": {"symbols": ["Mo", "Mo", "S", "S", "S", "S", "Mo", "Mo", "S", "S", "S", "S", "Mo", "Mo", "S", "S", "S", "S", "Mo", "Mo", "S", "S", "S", "S", "Mo", "Mo", "S", "S", "S", "S", "Mo", "Mo", "S", "S", "S", "S", "Mo", "Mo", "S", "S", "S", "S", "Mo", "Mo", "S", "S", "S", "S", "Mo", "Mo", "S", "S", "S", "S", "Mo", "Mo", "S", "S", "S", "S", "Mo", "Mo", "S", "S", "S", "S", "Mo", "Mo", "S", "S", "S", "S", "Mo", "Mo", "S", "S", "S", "S", "Mo", "Mo", "S", "S", "S", "S", "Mo", "Mo", "S", "S", "S", "S", "Mo", "Mo", "S", "S", "S", "S", "Mo", "Mo", "S", "S", "S", "S", "Mo", "Mo", "S", "S", "S", "S", "Mo", "Mo", "S", "S", "S", "S", "Mo", "Mo", "S", "S", "S", "S", "Mo", "Mo", "S", "S", "S", "S", "Mo", "Mo", "S", "S", "S", "S", "Mo", "Mo", "S", "S", "S", "S", "Mo", "Mo", "S", "S", "S", "S", "Mo", "Mo", "S", "S", "S", "S"], "cell": [[6.3464, 5.4961, -12.4355], [1.5866, 8.2442, 12.4355], [15.8659, 0.0, 0.0]], "positions": [[-0.03, 1.8, 3.13], [1.59, 0.99, 9.5], [-0.82, -2.3, 4.95], [1.65, 1.03, 4.64], [1.55, 0.89, 1.56], [0.01, 1.87, 11.01], [3.17, 1.85, 3.04], [4.78, 0.94, 9.38], [3.11, 1.85, 7.87], [4.76, 0.92, 4.59], [4.74, 0.91, 1.48], [3.22, 1.86, 10.98], [1.54, 4.55, 3.08], [3.17, 3.68, 9.39], [1.57, 4.51, 7.83], [3.16, 3.66, 4.61], [3.12, 3.66, 1.49], [1.59, 4.62, 10.94], [6.33, 1.82, 3.04], [7.96, 0.93, 9.32], [6.34, 1.85, 7.79], [7.9, 0.89, 4.6], [7.92, 0.91, 1.49], [6.39, 1.85, 10.89], [4.72, 4.56, 3.04], [6.37, 3.68, 9.34], [4.75, 4.58, 7.8], [6.31, 3.64, 4.6], [6.33, 3.66, 1.5], [4.79, 4.61, 10.9], [3.11, 7.29, 3.06], [4.78, 6.43, 9.33], [3.19, 7.33, 7.77], [4.69, 6.36, 4.61], [4.69, 6.37, 1.49], [3.19, 7.35, 10.88], [9.49, 1.82, 3.06], [11.15, 0.93, 9.32], [9.56, 1.85, 7.77], [11.04, 0.88, 4.62], [11.08, 0.91, 1.51], [9.55, 1.84, 10.87], [7.9, 4.56, 3.07], [9.55, 3.68, 9.32], [7.95, 4.59, 7.78], [9.47, 3.63, 4.63], [9.51, 3.66, 1.53], [7.96, 4.59, 10.88], [6.27, 7.25, 3.05], [7.96, 6.43, 9.33], [6.37, 7.35, 7.78], [7.87, 6.37, 4.63], [7.92, 6.4, 1.53], [6.37, 7.34, 10.88], [4.66, 10.02, 3.06], [6.37, 9.19, 9.34], [4.8, 10.11, 7.78], [6.18, 8.98, 4.64], [6.28, 9.11, 1.53], [4.78, 10.1, 10.88], [12.66, 1.81, 3.1], [14.36, 0.97, 9.43], [12.82, 1.85, 7.82], [14.23, 0.88, 4.67], [14.25, 0.86, 1.58], [12.72, 1.83, 10.92], [11.07, 4.56, 3.1], [12.75, 3.66, 9.36], [11.16, 4.58, 7.79], [12.65, 3.63, 4.66], [12.66, 3.64, 1.56], [11.13, 4.59, 10.88], [9.48, 7.31, 3.11], [11.14, 6.42, 9.33], [9.55, 7.36, 7.79], [11.06, 6.38, 4.67], [11.07, 6.4, 1.56], [9.55, 7.33, 10.89], [7.8, 9.95, 3.16], [9.55, 9.18, 9.36], [7.97, 10.14, 7.84], [9.46, 9.14, 4.68], [9.46, 9.16, 1.59], [7.96, 10.09, 10.92], [6.17, 12.77, 3.15], [7.97, 11.97, 9.42], [6.45, 12.93, 7.85], [8.76, 12.35, 5.45], [7.91, 11.89, 1.77], [6.35, 12.87, 10.94], [14.24, 4.55, 3.11], [15.89, 3.63, 9.42], [14.35, 4.52, 7.82], [15.83, 3.65, 4.66], [15.81, 3.61, 1.56], [14.32, 4.6, 10.92], [12.65, 7.3, 3.11], [14.31, 6.41, 9.33], [12.72, 7.34, 7.78], [14.24, 6.39, 4.66], [14.22, 6.38, 1.55], [12.73, 7.34, 10.88], [11.07, 10.07, 3.13], [12.72, 9.17, 9.34], [11.12, 10.13, 7.81], [12.67, 9.14, 4.66], [12.62, 9.13, 1.56], [11.15, 10.07, 10.92], [9.61, 12.87, 3.2], [11.15, 11.94, 9.42], [9.56, 12.96, 7.98], [11.26, 11.91, 4.64], [11.06, 11.89, 1.56], [9.57, 12.86, 11.01], [15.81, 7.3, 3.09], [17.47, 6.42, 9.33], [15.89, 7.33, 7.77], [17.41, 6.38, 4.63], [17.38, 6.37, 1.52], [15.89, 7.35, 10.88], [14.24, 10.05, 3.07], [15.89, 9.17, 9.32], [14.3, 10.1, 7.78], [15.82, 9.14, 4.63], [15.8, 9.11, 1.52], [14.32, 10.08, 10.88], [12.71, 12.81, 3.04], [14.31, 11.93, 9.34], [12.7, 12.85, 7.82], [14.28, 11.9, 4.61], [14.25, 11.86, 1.48], [12.76, 12.85, 10.93], [17.38, 10.04, 3.05], [19.07, 9.18, 9.32], [17.48, 10.09, 7.76], [18.95, 9.11, 4.61], [18.97, 9.11, 1.5], [17.48, 10.09, 10.87], [15.83, 12.8, 3.03], [17.49, 11.93, 9.31], [15.89, 12.84, 7.77], [17.37, 11.88, 4.6], [17.39, 11.87, 1.48], [15.91, 12.84, 10.88], [18.94, 12.8, 3.03], [20.67, 11.94, 9.34], [19.09, 12.85, 7.77], [20.39, 11.86, 4.63], [20.56, 11.87, 1.52], [19.06, 12.84, 10.87]]}}, "run_times": ["r²SCAN+rVV10 relaxation of the crystal's own cell in VASP (6 atoms): 153 s on 16 vCPUs (AMD EPYC).", "r²SCAN relaxation in VASP (150 atoms): 508 s on 32 vCPUs (AMD EPYC).", "a leg of a r²SCAN trajectory in VASP, 12 runs (150 atoms): 425 to 3,675 s each on 32 vCPUs (AMD EPYC, Intel Xeon).", "r²SCAN relaxation after a trajectory, in VASP (150 atoms): 383 s on 32 vCPUs (AMD EPYC).", "single points in VASP (r²SCAN, PBEsol, RPBE), 3 runs (150 atoms): 224 to 395 s each on 32 vCPUs (Intel Xeon).", "single point in VASP (r²SCAN), 4 runs (150 atoms): 198 to 1,203 s each on 32 vCPUs (AMD EPYC, Intel Xeon).", "single points in VASP (r²SCAN, HSE06), 3 runs (150 atoms): 2,368 to 3,643 s each on 32 vCPUs (AMD EPYC).", "r²SCAN single point in VASP, with Bader's charges by critic2 (150 atoms): 210 s on 32 vCPUs (AMD EPYC)."]}